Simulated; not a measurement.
{"material": "amorphous Be₀.₆Ti₀.₄O₁.₄ on 4H-SiC", "family": "amorphous insulators on GaN and silicon carbide", "design": {"channel": "4H-SiC", "host": "Be", "guest": "Ti", "share": 0.4, "nitrogen": 0}, "what": "one periodic stack of amorphous Be₀.₆Ti₀.₄O₁.₄ and 4H-SiC(0001), with two interfaces", "formula": "Be29Ti19C120H24O79Si120", "method": "Quenched from the melt with the learned potential PET-MAD, and partly relaxed in r²SCAN with the channel's inner planes held. The barriers use this stack's line-up, HSE06 edges for the channel, and dielectric-dependent PBE0 edges for the vibrating glass. The channel is two mirrored halves, whose backs are capped with hydrogen and face each other across a gap.", "check_against_measurements": {"summary": "Barriers for holes were compared with 18 photoemission values from three groups, mostly of simple oxides on GaN. A change of insulator within one group's values was 0.63 eV off, against 1.03 eV for predicting no change, but among the metal oxides alone it was hardly better than predicting no change. Barriers for electrons failed the same check (1.6 eV off, no better than no change), and oxynitrides, the interface's own dipole and the other properties are unchecked.", "properties": {"barrier for holes": {"bar": "missed, with an error in a change of 0.63 eV, where 0.5 was allowed and predicting no change gives 1.03", "least_change_taken_as_resolved": "0.65 eV"}}, "failed": {"barrier for electrons": "an error in a change of 1.63 eV, against a bar of 0.50 and 1.60 for predicting no change"}}, "known_limit": "Against 12 measured cases on GaN and SiC, ten of this method's conduction edges were within about 0.8 eV, as often high as low. MgO's was about 3 eV too low, and that of an oxide of Al and Ti 1.5 eV too high. So a change in the barrier for electrons between insulators was no better than predicting none.", "caveats": ["By our own rule, a cell is partly crystallised if its cations' strongest Bragg peak is over half a perfect crystal's. Glassy ones have 0.15 to 0.4 of it, and some lie between.", "The hybrid's gaps of these glasses can miss those of real films by about 2 eV either way. Silica's is 9.9 eV against a measured 8.9 (Afanas'ev and Stesmans, 2000), and MgO's barriers on GaN are 2.3 eV for holes and 0.1 for electrons, against a measured 1.2 and 2.8 (Supardan and colleagues, 2019)."], "quench_ps": 13.8, "partly_crystallised": false, "strongest_bragg_peak_of_the_cations": 0.204, "barriers_ev": {"electrons": -0.044, "holes": 2.169}, "r2scan_gap_at_one_k_point_ev": 1.438, "largest_force_left_ev_angstrom": 0.082, "structure_from_learned_potential": {"lattice_angstrom": [[9.228, 5.328, 0.0], [-9.228, 5.328, 0.0], [0.0, 0.0, 44.646]], "sites_fractional": [["Si", 0.9998, 0.5049, 0.614], ["Si", 0.1659, 0.8392, 0.6128], ["Si", 0.9965, 0.9991, 0.6145], ["Si", 0.1676, 0.3342, 0.6123], ["Si", 0.3315, 0.6689, 0.6142], ["Si", 0.3328, 0.1687, 0.6127], ["Si", 0.5011, 0.4992, 0.6142], ["Si", 0.6638, 0.8414, 0.6159], ["Si", 0.5015, 0.0036, 0.6136], ["Si", 0.6698, 0.3385, 0.6144], ["Si", 0.8341, 0.6724, 0.614], ["Si", 0.8407, 0.1759, 0.6142], ["C", 0.1657, 0.6703, 0.6], ["C", 0.3347, 0.0038, 0.5996], ["C", 0.1652, 0.1665, 0.5994], ["C", 0.3351, 0.5024, 0.6005], ["C", 0.4971, 0.8347, 0.5998], ["C", 0.5021, 0.3343, 0.5996], ["C", 0.6643, 0.6709, 0.6012], ["C", 0.8328, 0.0049, 0.6004], ["C", 0.671, 0.1718, 0.6005], ["C", 0.8338, 0.5039, 0.5999], ["C", 0.0003, 0.8367, 0.5988], ["C", 0.0043, 0.3403, 0.5993], ["Si", 0.1662, 0.6671, 0.5575], ["Si", 0.3334, 0.0006, 0.5573], ["Si", 0.1659, 0.166, 0.5573], ["Si", 0.334, 0.5008, 0.5577], ["Si", 0.4995, 0.8332, 0.5577], ["Si", 0.5008, 0.3336, 0.5573], ["Si", 0.6659, 0.6677, 0.5583], ["Si", 0.8329, 0.0007, 0.558], ["Si", 0.6677, 0.1676, 0.5578], ["Si", 0.8334, 0.5006, 0.5576], ["Si", 0.9999, 0.8339, 0.5572], ["Si", 0.0006, 0.3344, 0.5572], ["C", 0.1667, 0.5, 0.5434], ["C", 0.3333, 0.8333, 0.5434], ["C", 0.1667, 1.0, 0.5434], ["C", 0.3333, 0.3333, 0.5434], ["C", 0.5, 0.6667, 0.5434], ["C", 0.5, 0.1667, 0.5434], ["C", 0.6667, 0.5, 0.5434], ["C", 0.8333, 0.8333, 0.5434], ["C", 0.6667, 1.0, 0.5434], ["C", 0.8333, 0.3333, 0.5434], ["C", 0.0, 0.6667, 0.5434], ["C", 0.0, 0.1667, 0.5434], ["Si", 0.1667, 0.5, 0.501], ["Si", 0.3333, 0.8333, 0.501], ["Si", 0.1667, 1.0, 0.501], ["Si", 0.3333, 0.3333, 0.501], ["Si", 0.5, 0.6667, 0.501], ["Si", 0.5, 0.1667, 0.501], ["Si", 0.6667, 0.5, 0.501], ["Si", 0.8333, 0.8333, 0.501], ["Si", 0.6667, 1.0, 0.501], ["Si", 0.8333, 0.3333, 0.501], ["Si", 0.0, 0.6667, 0.501], ["Si", 0.0, 0.1667, 0.501], ["C", 0.1667, 0.6667, 0.4869], ["C", 0.3333, 0.0, 0.4869], ["C", 0.1667, 0.1667, 0.4869], ["C", 0.3333, 0.5, 0.4869], ["C", 0.5, 0.8333, 0.4869], ["C", 0.5, 0.3333, 0.4869], ["C", 0.6667, 0.6667, 0.4869], ["C", 0.8333, 0.0, 0.4869], ["C", 0.6667, 0.1667, 0.4869], ["C", 0.8333, 0.5, 0.4869], ["C", 0.0, 0.8333, 0.4869], ["C", 0.0, 0.3333, 0.4869], ["Si", 0.1667, 0.6667, 0.4446], ["Si", 0.3333, 0.0, 0.4446], ["Si", 0.1667, 0.1667, 0.4446], ["Si", 0.3333, 0.5, 0.4446], ["Si", 0.5, 0.8333, 0.4446], ["Si", 0.5, 0.3333, 0.4446], ["Si", 0.6667, 0.6667, 0.4446], ["Si", 0.8333, 0.0, 0.4446], ["Si", 0.6667, 0.1667, 0.4446], ["Si", 0.8333, 0.5, 0.4446], ["Si", 0.0, 0.8333, 0.4446], ["Si", 0.0, 0.3333, 0.4446], ["C", 1.0, 0.5, 0.4306], ["C", 0.1667, 0.8333, 0.4306], ["C", 0.0, 0.0, 0.4306], ["C", 0.1667, 0.3333, 0.4306], ["C", 0.3333, 0.6667, 0.4306], ["C", 0.3333, 0.1667, 0.4306], ["C", 0.5, 0.5, 0.4306], ["C", 0.6667, 0.8333, 0.4306], ["C", 0.5, 1.0, 0.4306], ["C", 0.6667, 0.3333, 0.4306], ["C", 0.8333, 0.6667, 0.4306], ["C", 0.8333, 0.1667, 0.4306], ["Si", 1.0, 0.5, 0.3882], ["Si", 0.1667, 0.8333, 0.3882], ["Si", 0.0, 0.0, 0.3882], ["Si", 0.1667, 0.3333, 0.3882], ["Si", 0.3333, 0.6667, 0.3882], ["Si", 0.3333, 0.1667, 0.3882], ["Si", 0.5, 0.5, 0.3882], ["Si", 0.6667, 0.8333, 0.3882], ["Si", 0.5, 1.0, 0.3882], ["Si", 0.6667, 0.3333, 0.3882], ["Si", 0.8333, 0.6667, 0.3882], ["Si", 0.8333, 0.1667, 0.3882], ["C", 0.1667, 0.6667, 0.3741], ["C", 0.3333, 0.0, 0.3741], ["C", 0.1667, 0.1667, 0.3741], ["C", 0.3333, 0.5, 0.3741], ["C", 0.5, 0.8333, 0.3741], ["C", 0.5, 0.3333, 0.3741], ["C", 0.6667, 0.6667, 0.3741], ["C", 0.8333, 0.0, 0.3741], ["C", 0.6667, 0.1667, 0.3741], ["C", 0.8333, 0.5, 0.3741], ["C", 0.0, 0.8333, 0.3741], ["C", 0.0, 0.3333, 0.3741], ["H", 0.1667, 0.6667, 0.3501], ["H", 0.3333, 0.0, 0.3501], ["H", 0.1667, 0.1667, 0.3501], ["H", 0.3333, 0.5, 0.3501], ["H", 0.5, 0.8333, 0.3501], ["H", 0.5, 0.3333, 0.3501], ["H", 0.6667, 0.6667, 0.3501], ["H", 0.8333, 0.0, 0.3501], ["H", 0.6667, 0.1667, 0.3501], ["H", 0.8333, 0.5, 0.3501], ["H", 0.0, 0.8333, 0.3501], ["H", 0.0, 0.3333, 0.3501], ["Si", 0.9999, 0.5018, 0.9998], ["Si", 0.1653, 0.8332, 0.9988], ["Si", 0.0054, 0.0009, 0.9988], ["Si", 0.1623, 0.3321, 0.9988], ["Si", 0.3392, 0.6691, 0.9983], ["Si", 0.3349, 0.1633, 0.9989], ["Si", 0.4975, 0.5006, 0.9986], ["Si", 0.6738, 0.8355, 0.0002], ["Si", 0.4985, 0.9968, 0.0011], ["Si", 0.6639, 0.3295, 0.9997], ["Si", 0.8322, 0.6664, 0.0008], ["Si", 0.8341, 0.1651, 0.0008], ["C", 0.1703, 0.6683, 0.0124], ["C", 0.332, 0.9975, 0.0145], ["C", 0.1697, 0.1679, 0.0129], ["C", 0.3304, 0.4998, 0.013], ["C", 0.5035, 0.8329, 0.0137], ["C", 0.4987, 0.3329, 0.0129], ["C", 0.6656, 0.6652, 0.0141], ["C", 0.8392, 0.0013, 0.0143], ["C", 0.6659, 0.1644, 0.0141], ["C", 0.8312, 0.498, 0.0136], ["C", 0.0002, 0.833, 0.0141], ["C", 0.9987, 0.3348, 0.0141], ["Si", 0.1678, 0.6672, 0.0557], ["Si", 0.3326, 0.9995, 0.0564], ["Si", 0.1674, 0.1669, 0.0557], ["Si", 0.3325, 0.5, 0.0557], ["Si", 0.5004, 0.8329, 0.0562], ["Si", 0.4994, 0.3332, 0.0558], ["Si", 0.6664, 0.6663, 0.0563], ["Si", 0.8348, 0.0001, 0.0564], ["Si", 0.6665, 0.1663, 0.0564], ["Si", 0.8327, 0.4994, 0.0562], ["Si", 0.0002, 0.8337, 0.0563], ["Si", 1.0, 0.3339, 0.0563], ["C", 0.1667, 0.5, 0.0704], ["C", 0.3333, 0.8333, 0.0704], ["C", 0.1667, 1.0, 0.0704], ["C", 0.3333, 0.3333, 0.0704], ["C", 0.5, 0.6667, 0.0704], ["C", 0.5, 0.1667, 0.0704], ["C", 0.6667, 0.5, 0.0704], ["C", 0.8333, 0.8333, 0.0704], ["C", 0.6667, 1.0, 0.0704], ["C", 0.8333, 0.3333, 0.0704], ["C", 0.0, 0.6667, 0.0704], ["C", 0.0, 0.1667, 0.0704], ["Si", 0.1667, 0.5, 0.1128], ["Si", 0.3333, 0.8333, 0.1128], ["Si", 0.1667, 1.0, 0.1128], ["Si", 0.3333, 0.3333, 0.1128], ["Si", 0.5, 0.6667, 0.1128], ["Si", 0.5, 0.1667, 0.1128], ["Si", 0.6667, 0.5, 0.1128], ["Si", 0.8333, 0.8333, 0.1128], ["Si", 0.6667, 1.0, 0.1128], ["Si", 0.8333, 0.3333, 0.1128], ["Si", 0.0, 0.6667, 0.1128], ["Si", 0.0, 0.1667, 0.1128], ["C", 0.1667, 0.6667, 0.1269], ["C", 0.3333, 0.0, 0.1269], ["C", 0.1667, 0.1667, 0.1269], ["C", 0.3333, 0.5, 0.1269], ["C", 0.5, 0.8333, 0.1269], ["C", 0.5, 0.3333, 0.1269], ["C", 0.6667, 0.6667, 0.1269], ["C", 0.8333, 0.0, 0.1269], ["C", 0.6667, 0.1667, 0.1269], ["C", 0.8333, 0.5, 0.1269], ["C", 0.0, 0.8333, 0.1269], ["C", 0.0, 0.3333, 0.1269], ["Si", 0.1667, 0.6667, 0.1692], ["Si", 0.3333, 0.0, 0.1692], ["Si", 0.1667, 0.1667, 0.1692], ["Si", 0.3333, 0.5, 0.1692], ["Si", 0.5, 0.8333, 0.1692], ["Si", 0.5, 0.3333, 0.1692], ["Si", 0.6667, 0.6667, 0.1692], ["Si", 0.8333, 0.0, 0.1692], ["Si", 0.6667, 0.1667, 0.1692], ["Si", 0.8333, 0.5, 0.1692], ["Si", 0.0, 0.8333, 0.1692], ["Si", 0.0, 0.3333, 0.1692], ["C", 1.0, 0.5, 0.1832], ["C", 0.1667, 0.8333, 0.1832], ["C", 0.0, 0.0, 0.1832], ["C", 0.1667, 0.3333, 0.1832], ["C", 0.3333, 0.6667, 0.1832], ["C", 0.3333, 0.1667, 0.1832], ["C", 0.5, 0.5, 0.1832], ["C", 0.6667, 0.8333, 0.1832], ["C", 0.5, 1.0, 0.1832], ["C", 0.6667, 0.3333, 0.1832], ["C", 0.8333, 0.6667, 0.1832], ["C", 0.8333, 0.1667, 0.1832], ["Si", 1.0, 0.5, 0.2256], ["Si", 0.1667, 0.8333, 0.2256], ["Si", 0.0, 0.0, 0.2256], ["Si", 0.1667, 0.3333, 0.2256], ["Si", 0.3333, 0.6667, 0.2256], ["Si", 0.3333, 0.1667, 0.2256], ["Si", 0.5, 0.5, 0.2256], ["Si", 0.6667, 0.8333, 0.2256], ["Si", 0.5, 1.0, 0.2256], ["Si", 0.6667, 0.3333, 0.2256], ["Si", 0.8333, 0.6667, 0.2256], ["Si", 0.8333, 0.1667, 0.2256], ["C", 0.1667, 0.6667, 0.2397], ["C", 0.3333, 0.0, 0.2397], ["C", 0.1667, 0.1667, 0.2397], ["C", 0.3333, 0.5, 0.2397], ["C", 0.5, 0.8333, 0.2397], ["C", 0.5, 0.3333, 0.2397], ["C", 0.6667, 0.6667, 0.2397], ["C", 0.8333, 0.0, 0.2397], ["C", 0.6667, 0.1667, 0.2397], ["C", 0.8333, 0.5, 0.2397], ["C", 0.0, 0.8333, 0.2397], ["C", 0.0, 0.3333, 0.2397], ["H", 0.1667, 0.6667, 0.2637], ["H", 0.3333, 0.0, 0.2637], ["H", 0.1667, 0.1667, 0.2637], ["H", 0.3333, 0.5, 0.2637], ["H", 0.5, 0.8333, 0.2637], ["H", 0.5, 0.3333, 0.2637], ["H", 0.6667, 0.6667, 0.2637], ["H", 0.8333, 0.0, 0.2637], ["H", 0.6667, 0.1667, 0.2637], ["H", 0.8333, 0.5, 0.2637], ["H", 0.0, 0.8333, 0.2637], ["H", 0.0, 0.3333, 0.2637], ["Be", 0.5923, 0.9484, 0.6685], ["O", 0.9191, 0.2924, 0.9114], ["O", 0.7951, 0.2899, 0.6994], ["Be", 0.5524, 0.5705, 0.9017], ["O", 0.5941, 0.0042, 0.8692], ["O", 0.8839, 0.741, 0.7493], ["O", 0.3932, 0.2092, 0.7663], ["O", 0.5059, 0.008, 0.6498], ["O", 0.8424, 0.4257, 0.8627], ["Ti", 0.9093, 0.4208, 0.7823], ["O", 0.7947, 0.4835, 0.9167], ["O", 0.0528, 0.0172, 0.8655], ["Ti", 0.2019, 0.1323, 0.7802], ["Be", 0.1839, 0.9943, 0.948], ["Ti", 0.5268, 0.2167, 0.791], ["Be", 0.3901, 0.679, 0.8288], ["O", 0.3623, 0.7136, 0.8618], ["O", 0.8379, 0.6877, 0.6495], ["O", 0.9646, 0.0652, 0.7397], ["Be", 0.3755, 0.8585, 0.7822], ["Be", 0.7231, 0.0174, 0.8504], ["Ti", 0.1709, 0.3905, 0.8002], ["Ti", 0.0034, 0.9314, 0.7286], ["O", 0.5234, 0.3237, 0.8242], ["O", 0.2194, 0.0086, 0.9109], ["O", 0.8434, 0.1605, 0.9643], ["Ti", 0.1754, 0.689, 0.6717], ["O", 0.4909, 0.0308, 0.7906], ["O", 0.171, 0.8457, 0.6502], ["O", 0.6408, 0.3008, 0.9634], ["O", 0.4508, 0.8837, 0.9117], ["O", 0.0263, 0.1674, 0.7959], ["O", 0.996, 0.5058, 0.6516], ["Be", 0.8995, 0.5602, 0.8421], ["O", 0.3395, 0.5033, 0.8223], ["O", 0.1701, 0.3193, 0.6496], ["O", 0.4804, 0.4589, 0.6506], ["Ti", 0.9821, 0.1964, 0.9365], ["O", 0.1249, 0.6775, 0.8994], ["Be", 0.3163, 0.3245, 0.6623], ["O", 0.3226, 0.3264, 0.8669], ["O", 0.5697, 0.1791, 0.9168], ["O", 0.9811, 0.9831, 0.6504], ["O", 0.4861, 0.9915, 0.9641], ["O", 0.1516, 0.4583, 0.8763], ["O", 0.227, 0.3216, 0.7632], ["O", 0.9618, 0.8465, 0.8138], ["Be", 0.4292, 0.847, 0.9445], ["O", 0.5024, 0.1873, 0.6971], ["Ti", 0.9531, 0.3418, 0.8728], ["Be", 0.0236, 0.2626, 0.6679], ["Be", 0.7997, 0.6696, 0.7191], ["O", 0.4544, 0.8007, 0.8057], ["Ti", 0.1978, 0.6513, 0.7462], ["O", 0.1164, 0.952, 0.7636], ["O", 0.6754, 0.7167, 0.9118], ["O", 0.3937, 0.5291, 0.91], ["Ti", 0.0092, 0.7424, 0.781], ["O", 0.6791, 0.5159, 0.7073], ["O", 0.0248, 0.0042, 0.9616], ["O", 0.138, 0.3238, 0.9625], ["Ti", 0.8152, 0.8375, 0.9341], ["Ti", 0.1042, 0.8289, 0.887], ["O", 0.9007, 0.1562, 0.8583], ["O", 0.7144, 0.3296, 0.7792], ["Be", 0.7647, 0.5127, 0.8828], ["O", 0.9287, 0.5803, 0.8091], ["Ti", 0.2335, 0.3712, 0.7226], ["Be", 0.2225, 0.6262, 0.8809], ["Ti", 0.3156, 0.0287, 0.6812], ["Be", 0.5777, 0.9627, 0.8059], ["Be", 0.1099, 0.9612, 0.8338], ["O", 0.3381, 0.1349, 0.962], ["O", 0.6958, 0.8441, 0.9641], ["O", 0.1629, 0.5212, 0.7786], ["O", 0.3846, 0.8184, 0.7463], ["O", 0.3093, 0.6601, 0.6511], ["O", 0.1557, 0.8394, 0.9619], ["Ti", 0.9526, 0.6306, 0.9374], ["Be", 0.4945, 0.1418, 0.9496], ["O", 0.9562, 0.7875, 0.9163], ["O", 0.8719, 0.217, 0.6509], ["O", 0.7359, 0.0504, 0.8153], ["O", 0.1532, 0.2466, 0.9088], ["O", 0.9201, 0.2803, 0.7541], ["Ti", 0.8028, 0.7633, 0.8394], ["Be", 0.4697, 0.85, 0.8788], ["O", 0.1744, 0.0161, 0.7033], ["O", 0.8372, 0.672, 0.9638], ["O", 0.9818, 0.5732, 0.7558], ["O", 0.3245, 0.8694, 0.6937], ["Be", 0.4488, 0.8947, 0.7168], ["O", 0.051, 0.301, 0.7015], ["Be", 0.6888, 0.3272, 0.9297], ["O", 0.2896, 0.5514, 0.7265], ["Be", 0.8345, 0.3495, 0.6663], ["O", 0.3583, 0.3447, 0.697], ["O", 0.9932, 0.5209, 0.9633], ["O", 0.1096, 0.6257, 0.7077], ["Be", 0.9587, 0.1641, 0.7638], ["O", 0.6876, 0.3525, 0.6518], ["O", 0.1968, 0.7781, 0.7803], ["Be", 0.5552, 0.0466, 0.9003], ["Ti", 0.5593, 0.3825, 0.684], ["Ti", 0.2123, 0.15, 0.8866], ["O", 0.602, 0.492, 0.8781], ["O", 0.4857, 0.51, 0.9629], ["Be", 0.637, 0.1589, 0.7012], ["O", 0.8678, 0.8094, 0.6996], ["O", 0.3282, 0.1756, 0.65], ["O", 0.1742, 0.8746, 0.8508], ["O", 0.6347, 0.6276, 0.8249], ["Be", 0.2627, 0.4076, 0.8916], ["Be", 0.9153, 0.2916, 0.7192], ["Be", 0.9029, 0.1681, 0.8195], ["O", 0.3666, 0.6864, 0.9604], ["Be", 0.9065, 0.0205, 0.8764], ["O", 0.88, 0.6687, 0.8633], ["Be", 0.406, 0.5678, 0.9441], ["Be", 0.8887, 0.832, 0.6658], ["O", 0.655, 0.8647, 0.6516], ["Ti", 0.491, 0.4489, 0.8423], ["O", 0.5984, 0.9968, 0.7024], ["O", 0.7704, 0.8932, 0.8584], ["O", 0.2284, 0.1018, 0.817], ["O", 0.98, 0.3492, 0.817], ["O", 0.8855, 0.0157, 0.9125]]}, "structure_after_r2scan": {"lattice_angstrom": [[9.228, 5.328, 0.0], [-9.228, 5.328, 0.0], [0.0, 0.0, 44.646]], "sites_fractional": [["Si", 0.9987, 0.5026, 0.614], ["Si", 0.1659, 0.8366, 0.6127], ["Si", 0.9964, 0.9983, 0.6146], ["Si", 0.1667, 0.3318, 0.6124], ["Si", 0.3308, 0.6662, 0.6141], ["Si", 0.3319, 0.1664, 0.6128], ["Si", 0.4991, 0.4963, 0.6148], ["Si", 0.663, 0.8397, 0.616], ["Si", 0.5004, 0.0019, 0.6136], ["Si", 0.6686, 0.337, 0.6144], ["Si", 0.8339, 0.6719, 0.6147], ["Si", 0.8388, 0.1734, 0.614], ["C", 0.1652, 0.668, 0.6], ["C", 0.334, 0.0019, 0.5996], ["C", 0.1649, 0.165, 0.5994], ["C", 0.3343, 0.5003, 0.6006], ["C", 0.4965, 0.8333, 0.6], ["C", 0.5011, 0.3328, 0.5998], ["C", 0.6635, 0.6688, 0.6019], ["C", 0.8322, 0.0031, 0.6004], ["C", 0.6692, 0.1699, 0.6006], ["C", 0.833, 0.503, 0.6003], ["C", 0.0002, 0.8353, 0.5992], ["C", 0.0033, 0.3382, 0.5994], ["Si", 0.166, 0.6666, 0.5574], ["Si", 0.3333, 0.0003, 0.5572], ["Si", 0.1658, 0.1656, 0.5573], ["Si", 0.334, 0.5004, 0.5577], ["Si", 0.4994, 0.833, 0.5577], ["Si", 0.5007, 0.3333, 0.5575], ["Si", 0.6656, 0.6671, 0.5585], ["Si", 0.8329, 0.0004, 0.558], ["Si", 0.6674, 0.1672, 0.5578], ["Si", 0.8333, 0.5007, 0.5577], ["Si", 1.0, 0.8337, 0.5574], ["Si", 0.0006, 0.3342, 0.5572], ["C", 0.1667, 0.5, 0.5434], ["C", 0.3333, 0.8333, 0.5434], ["C", 0.1667, 1.0, 0.5434], ["C", 0.3333, 0.3333, 0.5434], ["C", 0.5, 0.6667, 0.5434], ["C", 0.5, 0.1667, 0.5434], ["C", 0.6667, 0.5, 0.5434], ["C", 0.8333, 0.8333, 0.5434], ["C", 0.6667, 1.0, 0.5434], ["C", 0.8333, 0.3333, 0.5434], ["C", 0.0, 0.6667, 0.5434], ["C", 0.0, 0.1667, 0.5434], ["Si", 0.1667, 0.5, 0.501], ["Si", 0.3333, 0.8333, 0.501], ["Si", 0.1667, 1.0, 0.501], ["Si", 0.3333, 0.3333, 0.501], ["Si", 0.5, 0.6667, 0.501], ["Si", 0.5, 0.1667, 0.501], ["Si", 0.6667, 0.5, 0.501], ["Si", 0.8333, 0.8333, 0.501], ["Si", 0.6667, 1.0, 0.501], ["Si", 0.8333, 0.3333, 0.501], ["Si", 0.0, 0.6667, 0.501], ["Si", 0.0, 0.1667, 0.501], ["C", 0.1667, 0.6667, 0.4869], ["C", 0.3333, 0.0, 0.4869], ["C", 0.1667, 0.1667, 0.4869], ["C", 0.3333, 0.5, 0.4869], ["C", 0.5, 0.8333, 0.4869], ["C", 0.5, 0.3333, 0.4869], ["C", 0.6667, 0.6667, 0.4869], ["C", 0.8333, 0.0, 0.4869], ["C", 0.6667, 0.1667, 0.4869], ["C", 0.8333, 0.5, 0.4869], ["C", 0.0, 0.8333, 0.4869], ["C", 0.0, 0.3333, 0.4869], ["Si", 0.1667, 0.6667, 0.4446], ["Si", 0.3333, 0.0, 0.4446], ["Si", 0.1667, 0.1667, 0.4446], ["Si", 0.3333, 0.5, 0.4446], ["Si", 0.5, 0.8333, 0.4446], ["Si", 0.5, 0.3333, 0.4446], ["Si", 0.6667, 0.6667, 0.4446], ["Si", 0.8333, 0.0, 0.4446], ["Si", 0.6667, 0.1667, 0.4446], ["Si", 0.8333, 0.5, 0.4446], ["Si", 0.0, 0.8333, 0.4446], ["Si", 0.0, 0.3333, 0.4446], ["C", 1.0, 0.5, 0.4306], ["C", 0.1667, 0.8333, 0.4306], ["C", 0.0, 0.0, 0.4306], ["C", 0.1667, 0.3333, 0.4306], ["C", 0.3333, 0.6667, 0.4306], ["C", 0.3333, 0.1667, 0.4306], ["C", 0.5, 0.5, 0.4306], ["C", 0.6667, 0.8333, 0.4306], ["C", 0.5, 1.0, 0.4306], ["C", 0.6667, 0.3333, 0.4306], ["C", 0.8333, 0.6667, 0.4306], ["C", 0.8333, 0.1667, 0.4306], ["Si", 1.0, 0.5, 0.3882], ["Si", 0.1667, 0.8333, 0.3882], ["Si", 0.0, 0.0, 0.3882], ["Si", 0.1667, 0.3333, 0.3882], ["Si", 0.3333, 0.6667, 0.3882], ["Si", 0.3333, 0.1667, 0.3882], ["Si", 0.5, 0.5, 0.3882], ["Si", 0.6667, 0.8333, 0.3882], ["Si", 0.5, 1.0, 0.3882], ["Si", 0.6667, 0.3333, 0.3882], ["Si", 0.8333, 0.6667, 0.3882], ["Si", 0.8333, 0.1667, 0.3882], ["C", 0.1667, 0.6667, 0.3741], ["C", 0.3333, 0.0, 0.3741], ["C", 0.1667, 0.1667, 0.3741], ["C", 0.3333, 0.5, 0.3741], ["C", 0.5, 0.8333, 0.3741], ["C", 0.5, 0.3333, 0.3741], ["C", 0.6667, 0.6667, 0.3741], ["C", 0.8333, 0.0, 0.3741], ["C", 0.6667, 0.1667, 0.3741], ["C", 0.8333, 0.5, 0.3741], ["C", 0.0, 0.8333, 0.3741], ["C", 0.0, 0.3333, 0.3741], ["H", 0.1667, 0.6667, 0.3501], ["H", 0.3333, 0.0, 0.3501], ["H", 0.1667, 0.1667, 0.3501], ["H", 0.3333, 0.5, 0.3501], ["H", 0.5, 0.8333, 0.3501], ["H", 0.5, 0.3333, 0.3501], ["H", 0.6667, 0.6667, 0.3501], ["H", 0.8333, 0.0, 0.3501], ["H", 0.6667, 0.1667, 0.3501], ["H", 0.8333, 0.5, 0.3501], ["H", 0.0, 0.8333, 0.3501], ["H", 0.0, 0.3333, 0.3501], ["Si", 0.0001, 0.5006, 1.0], ["Si", 0.1661, 0.833, 0.9991], ["Si", 0.9989, 0.0001, 0.9994], ["Si", 0.1618, 0.3293, 0.999], ["Si", 0.3383, 0.6661, 0.9987], ["Si", 0.3361, 0.1609, 0.9985], ["Si", 0.4971, 0.4978, 0.9989], ["Si", 0.6715, 0.8328, 0.0002], ["Si", 0.4989, 0.9944, 0.0017], ["Si", 0.6649, 0.3282, 0.0], ["Si", 0.832, 0.6649, 0.0006], ["Si", 0.8323, 0.1636, 0.0014], ["C", 0.1699, 0.6672, 0.0125], ["C", 0.3325, 0.9963, 0.0146], ["C", 0.1694, 0.1651, 0.0125], ["C", 0.3298, 0.497, 0.0132], ["C", 0.5023, 0.8304, 0.0141], ["C", 0.499, 0.3309, 0.0128], ["C", 0.6655, 0.6633, 0.014], ["C", 0.8347, 0.9992, 0.0151], ["C", 0.6653, 0.1632, 0.0145], ["C", 0.8315, 0.4972, 0.0136], ["C", 0.9996, 0.8327, 0.0136], ["C", 0.9986, 0.3334, 0.0141], ["Si", 0.1678, 0.6669, 0.0557], ["Si", 0.3326, 0.9993, 0.0565], ["Si", 0.1676, 0.1664, 0.0556], ["Si", 0.3322, 0.4994, 0.0558], ["Si", 0.5004, 0.8325, 0.0564], ["Si", 0.4994, 0.3327, 0.0557], ["Si", 0.6664, 0.666, 0.0562], ["Si", 0.8336, 0.9996, 0.0567], ["Si", 0.6664, 0.166, 0.0566], ["Si", 0.8325, 0.4992, 0.0562], ["Si", 0.0, 0.8337, 0.0561], ["Si", 0.9999, 0.3337, 0.0563], ["C", 0.1667, 0.5, 0.0704], ["C", 0.3333, 0.8333, 0.0704], ["C", 0.1667, 1.0, 0.0704], ["C", 0.3333, 0.3333, 0.0704], ["C", 0.5, 0.6667, 0.0704], ["C", 0.5, 0.1667, 0.0704], ["C", 0.6667, 0.5, 0.0704], ["C", 0.8333, 0.8333, 0.0704], ["C", 0.6667, 1.0, 0.0704], ["C", 0.8333, 0.3333, 0.0704], ["C", 0.0, 0.6667, 0.0704], ["C", 0.0, 0.1667, 0.0704], ["Si", 0.1667, 0.5, 0.1128], ["Si", 0.3333, 0.8333, 0.1128], ["Si", 0.1667, 1.0, 0.1128], ["Si", 0.3333, 0.3333, 0.1128], ["Si", 0.5, 0.6667, 0.1128], ["Si", 0.5, 0.1667, 0.1128], ["Si", 0.6667, 0.5, 0.1128], ["Si", 0.8333, 0.8333, 0.1128], ["Si", 0.6667, 1.0, 0.1128], ["Si", 0.8333, 0.3333, 0.1128], ["Si", 0.0, 0.6667, 0.1128], ["Si", 0.0, 0.1667, 0.1128], ["C", 0.1667, 0.6667, 0.1269], ["C", 0.3333, 0.0, 0.1269], ["C", 0.1667, 0.1667, 0.1269], ["C", 0.3333, 0.5, 0.1269], ["C", 0.5, 0.8333, 0.1269], ["C", 0.5, 0.3333, 0.1269], ["C", 0.6667, 0.6667, 0.1269], ["C", 0.8333, 0.0, 0.1269], ["C", 0.6667, 0.1667, 0.1269], ["C", 0.8333, 0.5, 0.1269], ["C", 0.0, 0.8333, 0.1269], ["C", 0.0, 0.3333, 0.1269], ["Si", 0.1667, 0.6667, 0.1692], ["Si", 0.3333, 0.0, 0.1692], ["Si", 0.1667, 0.1667, 0.1692], ["Si", 0.3333, 0.5, 0.1692], ["Si", 0.5, 0.8333, 0.1692], ["Si", 0.5, 0.3333, 0.1692], ["Si", 0.6667, 0.6667, 0.1692], ["Si", 0.8333, 0.0, 0.1692], ["Si", 0.6667, 0.1667, 0.1692], ["Si", 0.8333, 0.5, 0.1692], ["Si", 0.0, 0.8333, 0.1692], ["Si", 0.0, 0.3333, 0.1692], ["C", 1.0, 0.5, 0.1832], ["C", 0.1667, 0.8333, 0.1832], ["C", 0.0, 0.0, 0.1832], ["C", 0.1667, 0.3333, 0.1832], ["C", 0.3333, 0.6667, 0.1832], ["C", 0.3333, 0.1667, 0.1832], ["C", 0.5, 0.5, 0.1832], ["C", 0.6667, 0.8333, 0.1832], ["C", 0.5, 1.0, 0.1832], ["C", 0.6667, 0.3333, 0.1832], ["C", 0.8333, 0.6667, 0.1832], ["C", 0.8333, 0.1667, 0.1832], ["Si", 1.0, 0.5, 0.2256], ["Si", 0.1667, 0.8333, 0.2256], ["Si", 0.0, 0.0, 0.2256], ["Si", 0.1667, 0.3333, 0.2256], ["Si", 0.3333, 0.6667, 0.2256], ["Si", 0.3333, 0.1667, 0.2256], ["Si", 0.5, 0.5, 0.2256], ["Si", 0.6667, 0.8333, 0.2256], ["Si", 0.5, 1.0, 0.2256], ["Si", 0.6667, 0.3333, 0.2256], ["Si", 0.8333, 0.6667, 0.2256], ["Si", 0.8333, 0.1667, 0.2256], ["C", 0.1667, 0.6667, 0.2397], ["C", 0.3333, 0.0, 0.2397], ["C", 0.1667, 0.1667, 0.2397], ["C", 0.3333, 0.5, 0.2397], ["C", 0.5, 0.8333, 0.2397], ["C", 0.5, 0.3333, 0.2397], ["C", 0.6667, 0.6667, 0.2397], ["C", 0.8333, 0.0, 0.2397], ["C", 0.6667, 0.1667, 0.2397], ["C", 0.8333, 0.5, 0.2397], ["C", 0.0, 0.8333, 0.2397], ["C", 0.0, 0.3333, 0.2397], ["H", 0.1667, 0.6667, 0.2637], ["H", 0.3333, 0.0, 0.2637], ["H", 0.1667, 0.1667, 0.2637], ["H", 0.3333, 0.5, 0.2637], ["H", 0.5, 0.8333, 0.2637], ["H", 0.5, 0.3333, 0.2637], ["H", 0.6667, 0.6667, 0.2637], ["H", 0.8333, 0.0, 0.2637], ["H", 0.6667, 0.1667, 0.2637], ["H", 0.8333, 0.5, 0.2637], ["H", 0.0, 0.8333, 0.2637], ["H", 0.0, 0.3333, 0.2637], ["Be", 0.5905, 0.9449, 0.6687], ["O", 0.9099, 0.2679, 0.9119], ["O", 0.7919, 0.2855, 0.6999], ["Be", 0.5476, 0.5522, 0.9023], ["O", 0.5947, 0.9886, 0.8697], ["O", 0.8892, 0.7299, 0.7474], ["O", 0.39, 0.1892, 0.7651], ["O", 0.5011, 0.0045, 0.6503], ["O", 0.8373, 0.4084, 0.8632], ["Ti", 0.9067, 0.4031, 0.7831], ["O", 0.7983, 0.4755, 0.9168], ["O", 0.0508, 0.9965, 0.8664], ["Ti", 0.1983, 0.1168, 0.7789], ["Be", 0.234, 0.9874, 0.9448], ["Ti", 0.5217, 0.199, 0.7906], ["Be", 0.3845, 0.6634, 0.8302], ["O", 0.3563, 0.7001, 0.8632], ["O", 0.8403, 0.6907, 0.6503], ["O", 0.0356, 0.0976, 0.74], ["Be", 0.3723, 0.8395, 0.7824], ["Be", 0.722, 0.9998, 0.8507], ["Ti", 0.1705, 0.3757, 0.8016], ["Ti", 0.0186, 0.9248, 0.7276], ["O", 0.5134, 0.301, 0.8242], ["O", 0.2355, 0.9988, 0.9091], ["O", 0.8383, 0.1581, 0.9648], ["Ti", 0.173, 0.6792, 0.6713], ["O", 0.4845, 0.0126, 0.791], ["O", 0.1756, 0.8406, 0.6502], ["O", 0.6477, 0.2984, 0.9636], ["O", 0.4546, 0.8743, 0.9128], ["O", 0.0196, 0.1508, 0.7962], ["O", 0.9951, 0.503, 0.6518], ["Be", 0.8955, 0.5415, 0.8423], ["O", 0.3374, 0.4903, 0.8245], ["O", 0.1671, 0.3138, 0.6497], ["O", 0.4751, 0.4527, 0.6515], ["Ti", 0.9781, 0.1701, 0.9397], ["O", 0.1209, 0.6663, 0.9004], ["Be", 0.3096, 0.3146, 0.6628], ["O", 0.3172, 0.3105, 0.8674], ["O", 0.5828, 0.1707, 0.9173], ["O", 0.9817, 0.9864, 0.6507], ["O", 0.4905, 0.9874, 0.9646], ["O", 0.1452, 0.4422, 0.8779], ["O", 0.2397, 0.3179, 0.7671], ["O", 0.9588, 0.828, 0.8133], ["Be", 0.4395, 0.8411, 0.9457], ["O", 0.5014, 0.1802, 0.6969], ["Ti", 0.9451, 0.32, 0.8746], ["Be", 0.0177, 0.2503, 0.6671], ["Be", 0.7967, 0.6687, 0.7179], ["O", 0.4501, 0.7844, 0.8068], ["Ti", 0.1955, 0.6308, 0.7464], ["O", 0.1167, 0.9306, 0.7635], ["O", 0.672, 0.6967, 0.9128], ["O", 0.3891, 0.5134, 0.9105], ["Ti", 0.0081, 0.7245, 0.7801], ["O", 0.6748, 0.514, 0.7063], ["O", 0.992, 0.0074, 0.9624], ["O", 0.1351, 0.3139, 0.9627], ["Ti", 0.81, 0.8247, 0.9349], ["Ti", 0.1023, 0.8174, 0.886], ["O", 0.9003, 0.1379, 0.8582], ["O", 0.7113, 0.3093, 0.7795], ["Be", 0.7616, 0.4959, 0.8829], ["O", 0.9246, 0.5619, 0.8091], ["Ti", 0.2137, 0.3343, 0.7242], ["Be", 0.216, 0.61, 0.882], ["Ti", 0.3258, 0.0177, 0.6793], ["Be", 0.5722, 0.9469, 0.8068], ["Be", 0.1054, 0.9435, 0.833], ["O", 0.3493, 0.1329, 0.9614], ["O", 0.6867, 0.8361, 0.964], ["O", 0.1621, 0.5078, 0.7808], ["O", 0.3837, 0.7986, 0.7464], ["O", 0.3093, 0.6553, 0.651], ["O", 0.1632, 0.8406, 0.962], ["Ti", 0.9548, 0.6255, 0.9368], ["Be", 0.5121, 0.1414, 0.9502], ["O", 0.9609, 0.7848, 0.9162], ["O", 0.8671, 0.2126, 0.6508], ["O", 0.7304, 0.0331, 0.8158], ["O", 0.1491, 0.229, 0.9096], ["O", 0.9224, 0.265, 0.7533], ["Ti", 0.7998, 0.7443, 0.8388], ["Be", 0.467, 0.8369, 0.8798], ["O", 0.1778, 0.9931, 0.7025], ["O", 0.84, 0.6715, 0.9635], ["O", 0.9812, 0.5553, 0.7559], ["O", 0.3296, 0.8582, 0.6935], ["Be", 0.4494, 0.8817, 0.7172], ["O", 0.0405, 0.2842, 0.7006], ["Be", 0.702, 0.319, 0.9302], ["O", 0.2684, 0.5154, 0.7282], ["Be", 0.8305, 0.3426, 0.6664], ["O", 0.3455, 0.3268, 0.6978], ["O", 0.9943, 0.5192, 0.9634], ["O", 0.1133, 0.6207, 0.7081], ["Be", 0.9707, 0.1585, 0.7636], ["O", 0.6843, 0.3487, 0.652], ["O", 0.195, 0.7596, 0.7808], ["Be", 0.562, 0.0353, 0.9009], ["Ti", 0.5549, 0.3764, 0.6835], ["Ti", 0.2099, 0.1366, 0.8868], ["O", 0.5971, 0.4735, 0.8783], ["O", 0.4833, 0.5015, 0.9631], ["Be", 0.6357, 0.1533, 0.7019], ["O", 0.8651, 0.8164, 0.7004], ["O", 0.3276, 0.1694, 0.6502], ["O", 0.1712, 0.8578, 0.8497], ["O", 0.6319, 0.606, 0.8246], ["Be", 0.2558, 0.3916, 0.8926], ["Be", 0.9121, 0.2813, 0.7186], ["Be", 0.8972, 0.1511, 0.8195], ["O", 0.3671, 0.6799, 0.9609], ["Be", 0.903, 0.0011, 0.8765], ["O", 0.8767, 0.6518, 0.8633], ["Be", 0.4042, 0.5591, 0.9444], ["Be", 0.8871, 0.8361, 0.666], ["O", 0.6545, 0.8632, 0.6519], ["Ti", 0.4869, 0.4312, 0.8424], ["O", 0.599, 0.9914, 0.7031], ["O", 0.7678, 0.8737, 0.8581], ["O", 0.2198, 0.0853, 0.8161], ["O", 0.9714, 0.3305, 0.8168], ["O", 0.878, 0.9972, 0.912]]}, "definitions": "The barrier for holes is the channel's valence edge less the insulator's, and that for electrons is the insulator's conduction edge less the channel's. By our own rule, the glass's valence edge passes over one filled level for every 20 anions, which in oxides usually puts it 0.2 to 0.7 eV under the highest, and with nitrogen can put it further. Its conduction edge passes over up to as many empty levels that are spread over fewer than ten atoms.", "run_times": ["r²SCAN and HSE06 on the channel's crystal (8 atoms): 8 s on 16 vCPUs (Intel Xeon).", "melt, quench and vibrations of the glass with PET-MAD, 6 runs (120 atoms): 2,439 to 3,404 s each on 4 vCPUs (AMD EPYC).", "r²SCAN relaxation of the glass in the DFT code, 6 runs (120 atoms): 126 to 853 s each on 16 vCPUs (AMD EPYC, Intel Xeon).", "levels of the glass in the DFT code, once with HSE06 and twice with dielectric-dependent PBE0, 6 runs (120 atoms): 189 to 798 s each on 16 vCPUs (AMD EPYC, Intel Xeon).", "melt and quench of the insulator on the channel with PET-MAD, 10 runs (295 atoms): 785 to 1,847 s each on 16 vCPUs (AMD EPYC, Intel Xeon).", "r²SCAN relaxation of the stack in the DFT code, 10 runs (391 atoms): 169 to 336 s each on 16 vCPUs (AMD EPYC, Intel Xeon)."]}